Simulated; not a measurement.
{"formula": "PdRuO4", "space_group": "Cmmm", "property": "relaxed structure and formation energy", "method": {"name": "r²SCAN", "program": "dft", "known_error": "On oxides and halides in our tests, it missed measured formation enthalpies by 0.07 eV per atom and volumes by 1% on average. Its competing phases and elements may have used one too. Put on one zero, their energies agreed within 0.13 meV per atom in nine of ten, but about one magnetic run in fifty ended in another state."}, "notes": ["A learned potential took the relaxation's first steps, and DFT finished it. No distortion of lower symmetry was looked for, except any that an order of spins or orbitals brings, so the crystal may be unstable against one.", "The hull is built from a list of measured and predicted phases of these elements, in the same method. Most of those were relaxed by a learned potential and then loosely by DFT, which in a few left the potential's cell as it was.", "In our tests the cohesive energies of 22 transition metals missed by 0.4 eV per atom on average, and a compound carries its elements' errors in proportion.", "The states at the Fermi level are averaged over about 0.1 eV.", "A label such as O1 counts that element's sites, in the structure's order.", "The formation energy is relative to fcc Pd (ferromagnetic in r²SCAN, unlike the real metal; the moments lower that metal by about 10 meV per Pd atom), hcp Ru and O₂ molecules.", "Our list of phases has no other structure of this formula, so none was compared.", "Without a U, r²SCAN can turn an insulating oxide or halide with moments into a metal.", "The calculation leaves out spin–orbit coupling, which is strong on Ru, and can change or remove the moments, and with them the order and any gap.", "r²SCAN can give a metal moments that are too large, or that the real one lacks, and can choose the wrong order."], "values": {"formation_energy_eV_per_atom": -0.845, "energy_above_hull_meV_per_atom": 0, "cohesive_energy_eV_per_atom": 4.47, "band_gap_eV": 0.0, "states_at_fermi_level_per_eV_per_atom": 0.3, "unenhanced_sommerfeld_coefficient_mJ_per_K2_per_mol_of_atoms": 0.7, "density_g_per_cm3": 7.06, "volume_Å3_per_atom": 10.64, "magnetic_order": "antiferromagnetic", "kind_of_order_is_decided_in_this_method": true, "net_moment_μB_per_formula_unit": 0.0, "dimensions_of_bonding": 3, "is_polar": false, "nearest_neighbours_Å": {"Ru–O": 1.94, "Pd–O": 2.0}, "neighbours": {"Pd": "6 O (2 at 2.00 and 4 at 2.01 Å) [PdO₆ octahedron, angles 78 to 102°]", "Ru": "6 O (2 at 1.94 and 4 at 1.97 Å) [RuO₆ octahedron, angles 75 to 105°]", "O1": "1 Ru at 1.94 Å and 2 Pd at 2.01 Å", "O2": "2 Ru at 1.97 Å and 1 Pd at 2.00 Å"}, "shortest_distances_of_other_pairs_Å": {"Pd–Pd": 3.11, "Ru–Ru": 3.11, "Pd–Ru": 3.56}, "lowest_mixture_of_other_formulas": [{"formula": "Pd2RuO6", "space_group": "P4_2/mnm", "share_of_atoms": 0.75, "formation_energy_eV_per_atom": -0.708, "structure_is_from": "Alexandria"}, {"formula": "RuO2", "space_group": "P4_2/mnm", "share_of_atoms": 0.25, "formation_energy_eV_per_atom": -1.193, "structure_is_from": "the Materials Project"}], "energy_above_that_mixture_meV_per_atom": -16}, "structure": {"cell": {"a": 6.417, "b": 6.397, "c": 3.11}, "sites": [["Pd", "2a", 0, 0, 0], ["Ru", "2c", 0.5, 0, 0.5], ["O", "4h", 0.1975, 0, 0.5], ["O", "4i", 0, 0.3119, 0]], "relaxed_in": "r²SCAN", "before_relaxation": {"source": "a calculated one from the Open Quantum Materials Database", "space_group": "Cmmm", "cell": {"a": 6.375, "b": 6.387, "c": 3.175}, "sites": [["Pd", "2a", 0, 0, 0], ["Ru", "2c", 0.5, 0, 0.5], ["O", "4h", 0.2021, 0, 0.5], ["O", "4i", 0, 0.3124, 0]]}}, "notes_on_the_results": {"notes": ["Through its 6 O, Pd shares edges with 2 Pd, and corners with 8 Ru. Through its 6 O, Ru shares edges with 2 Ru, and corners with 8 Pd.", "The relaxed crystal is itself among the listed phases, one from OQMD.", "It has no gap, as the valence and conduction bands overlap, by at least 0.27 eV."]}, "run_times": {"relaxation_and_ground_state": ["The learned potential PET-MAD, first guess at the structure, which DFT may not use (6 atoms): 17 s on 4 vCPUs (Intel Xeon).", "r²SCAN single point, 13 runs: from 7 s (6 atoms, 448 k-points, light settings) to 27 s (6 atoms, 1,440 k-points, spin-polarised) on 4 vCPUs (AMD EPYC), summing to 2.9 min.", "r²SCAN single point, 5 runs (spin-polarised): from 9 s (12 atoms, 224 k-points, light settings) to 21 s (24 atoms, 128 k-points, light settings) on 16 vCPUs (AMD EPYC), summing to 78 s.", "r²SCAN relaxation, 8 runs (spin-polarised): from 12 s (6 atoms, 576 k-points, 6 steps) to 23 s (12 atoms, 720 k-points, 5 steps) on 16 vCPUs (AMD EPYC), summing to 2.2 min.", "r²SCAN single point with band energies, 4 runs (12 atoms, 9×9×9 k-mesh, spin-polarised): from 14 s (bands at 15 k-points) to 41 s (bands at 280 k-points) on 16 vCPUs (AMD EPYC), summing to 1.9 min.", "Together these used 99 vCPU-minutes."]}}